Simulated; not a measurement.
{"material": "amorphous La₂O₃", "defect": "Tl in place of La", "method": "These results are calculated by density functional theory, in the hybrid HSE06 unless a key names another functional. The film is modelled by 6 periodic cells, with no surface, which were chosen from 9 for a low energy and a wide gap. First the learned potential PET-MAD-S 1.6 quenched them from the melt at about 400 K/ps, with springs to keep hot anions from pairing. r²SCAN then aged each by keeping whichever of over 100 local disturbances lowered it, and r²SCAN+rVV10 relaxed it to zero stress. Plain r²SCAN then relaxed its atoms once more. Each site is a random La atom of a cell. The film only relaxes about the defect, and isn't melted or annealed with it, so an impurity that was there during growth may be bonded otherwise. Our plane-wave PAW DFT code relaxed each charge at fixed volume and spin, first in r²SCAN (500 eV) from distorted starts and from the neighbouring charges' structures, and then in HSE06 (450 eV) from the best of those, at Γ. Spin–orbit coupling and zero-point motion are left out. Charged cells have Kumagai and Oba's correction, and vertical levels that of Gake et al., both in our own code, with the film's dielectric constants from perturbation theory in r²SCAN, at Γ in one to three of its cells.", "known_error": "In our tests, mostly on vacancies, H and main-group guests in oxides and nitrides, a site's thermodynamic level in HSE06 moved by 0.05 eV in VASP at the same structures (root mean square), by 0.2 in a cell four times as large, and by 0.2 with 60% more starts, which moved a mean of six sites by 0.1. Most hardly moved, and a few by 1 eV or more. Those starts moved HSE06's vertical levels by 0.4 eV, and formation energies in both HSE06 and r²SCAN by 0.2, apart from two sites in Si₃N₄. Where we compared them, HSE06's gaps of such cells lay from about 1.5 eV under measured ones (SiO₂ and AlN) to about 1 over (Nb₂O₅), so whether a level near an edge is in a real film's gap isn't settled.", "check_against_measurements": "In HSE06, eleven vertical levels in amorphous oxides were 0.9 eV from measured absorption, photoemission and detrapping energies (root mean square), which misses our bar of 0.6, though an absorption also has the attraction that these leave out. The error in a change was 1.2 eV, against 2.1 for predicting none. HSE06's thermodynamic levels in two silicate glasses failed against redox potentials in melts: under 80% of pairs were in order, and changes were worse than predicting none. A melt compensates each charge and these cells don't, and the errors follow the defect's charge, by about 1 eV for each unit.", "definitions": "A level is the Fermi level at which two relaxed charges are equal in energy, whatever barrier lies between them. A vertical level keeps the atoms of its first charge, and has no attraction between electron and hole. Each method's edges are its own highest filled and lowest empty levels of the same cell with nothing added. They can be tail states, and they and the film's own traps can lie on the miscoordinated atoms that a fast quench leaves. U is the level at which a charge gains an electron less that at which it loses one. It is given only at sites where every carrier is on or beside the defect, and the spin on the Tl changes in both steps with no bond between anions made or broken, so its mean needn't be the difference of the mean levels. A carrier counts as spread if under about half of it lies in a sphere of 15 atoms' volume. So small a cell can't hold a shallow, hydrogen-like state. A state with no unpaired electron is spin-restricted. Each method has its own state of each charge, which is the lowest that it found, except that one with a spread carrier has to be 0.7 eV lower to count, and one with a carrier trapped elsewhere 0.5 eV. Charges that weren't tried can be lower, as the film itself can trap further carriers. A bond is any contact within 0.45 Å of the covalent radii's sum that no third atom bridges at over 80°. Formation energies have the Fermi level at the method's own valence edge, and exchange atoms with hcp Tl and double hcp La. They leave out what the glass itself gained, where undoing the defect shows a gain. If the Tl held all the change, its formal valence would be the charge plus 3. An atom's spin or share is that in its Voronoi cell.", "charges_tried": ["+1", "0", "−1", "−2"], "site": "6 of 6", "place_angstrom": [2.46, 9.59, 0.31], "bonds_of_the_La_that_was_there_in_r2scan": "O at 2.39, O at 2.43, O at 2.45, O at 2.47, O at 2.54, O at 2.63, O at 2.96 Å", "the_host_cells_atoms_by_number_of_bonds_in_r2scan": {"La": {"5": 3, "6": 23, "7": 14, "8": 2}, "O": {"3": 3, "4": 44, "5": 16}}, "structure_before_relaxing_made_from_the_r2scan_host": {"lattice_angstrom": [[11.763, 0.133, 0.508], [0.148, 12.619, -0.641], [0.507, -0.644, 12.442]], "positions_angstrom": {"La1": [4.9, 6.65, 0.11], "La2": [3.25, 6.05, 3.95], "La3": [11.26, 0.66, 9.32], "La4": [10.27, 8.8, 2.62], "La5": [2.39, 3.33, 6.77], "La6": [8.41, 4.09, 10.87], "La7": [2.24, -0.14, 11.68], "La8": [8.56, 5.63, 2.0], "La9": [11.44, 1.19, 5.77], "La10": [11.15, 10.33, 11.17], "La11": [7.39, 9.09, 0.15], "La12": [10.57, 4.49, 8.13], "La13": [5.77, 4.69, 7.75], "La14": [5.37, 11.52, 13.13], "La15": [9.02, 0.75, 11.76], "La16": [5.88, 3.0, 1.33], "La17": [10.83, 2.67, 1.48], "La18": [8.22, 11.24, 5.18], "La19": [4.63, 0.29, 8.05], "La20": [3.09, 0.0, 4.68], "La21": [10.42, 10.08, 7.62], "La22": [5.29, 2.91, 4.64], "La23": [7.67, 7.21, 9.2], "La24": [2.41, 2.78, 2.23], "La25": [1.73, 9.49, 4.25], "La26": [8.2, 12.56, 1.99], "La27": [4.46, 2.84, 10.71], "La28": [0.79, 7.15, 7.1], "La29": [11.17, 6.83, 11.3], "La30": [8.42, 7.64, 5.76], "La31": [1.03, 3.37, 10.28], "La32": [7.15, 10.84, 9.11], "La33": [8.69, 2.94, 4.54], "La34": [11.38, 5.59, 4.7], "La35": [5.13, 8.79, 6.54], "La36": [3.19, 6.36, 9.71], "La37": [1.31, 6.09, 0.81], "La38": [11.7, 11.97, 2.15], "La39": [7.97, 1.79, 7.76], "La40": [2.54, 10.24, 7.99], "La41": [5.28, 9.07, 2.79], "O42": [1.47, 4.91, 2.9], "O43": [10.33, 1.34, 3.71], "O44": [7.55, 0.8, 4.77], "O45": [3.27, 7.17, 1.8], "O46": [4.41, 1.22, 3.04], "O47": [1.11, 7.24, 4.57], "O48": [9.79, 9.48, 5.41], "O49": [9.73, 9.42, 0.28], "O50": [0.74, 4.85, 6.16], "O51": [6.69, 0.79, 0.65], "O52": [1.86, 7.25, 11.5], "O53": [3.02, 7.94, 7.86], "O54": [6.02, 2.31, 9.01], "O55": [9.95, 2.95, 6.5], "O56": [3.56, 10.74, 2.41], "O57": [0.97, 1.09, 1.41], "O58": [6.95, 3.37, 6.25], "O59": [11.13, 8.57, 9.47], "O60": [6.77, 7.31, 1.73], "O61": [8.06, 9.31, 7.71], "O62": [3.36, 11.28, 6.01], "O63": [6.32, 3.8, 12.03], "O64": [1.75, 2.03, 4.67], "O65": [10.68, 6.77, 1.2], "O66": [4.11, 1.57, 6.24], "O67": [8.5, 3.43, 0.53], "O68": [10.13, 4.22, 3.13], "O69": [8.18, 4.81, 8.68], "O70": [12.67, 11.51, 9.62], "O71": [6.72, 9.39, 4.86], "O72": [3.74, 2.07, 0.28], "O73": [3.93, 10.87, 11.56], "O74": [0.88, 9.51, 6.49], "O75": [3.46, 4.86, 11.63], "O76": [0.66, 9.4, 2.09], "O77": [10.22, 12.44, 6.68], "O78": [3.91, 8.33, 4.59], "O79": [7.13, 3.88, 3.13], "O80": [4.99, 10.53, 8.24], "O81": [4.28, 4.15, 2.76], "O82": [9.38, 6.87, 3.82], "O83": [7.45, 9.13, 10.51], "O84": [1.0, 11.84, 3.81], "O85": [10.2, 6.61, 6.96], "O86": [9.74, 0.25, 0.97], "O87": [6.65, 10.83, 1.75], "O88": [8.63, 6.46, 11.32], "O89": [9.62, 11.54, 9.63], "O90": [4.85, 8.98, 0.29], "O91": [0.86, 3.81, 0.19], "O92": [3.5, 4.12, 8.79], "O93": [6.42, 6.92, 7.04], "O94": [0.72, 11.12, -0.45], "O95": [9.54, 11.03, 2.99], "O96": [9.22, 2.01, 9.71], "O97": [11.63, 1.48, 11.48], "O98": [3.16, 1.04, 9.76], "O99": [0.98, 5.73, 9.03], "O100": [10.74, 4.51, 10.67], "O101": [6.94, -0.33, 7.74], "O102": [5.66, 6.17, 9.94], "O103": [4.16, 4.63, 5.79], "O104": [12.28, 2.61, 8.56], "Tl105": [2.46, 9.59, 0.31]}}, "gap_in_hse06_ev": 4.62, "gap_in_r2scan_ev": 3.64, "levels": [{"charges": "+1/0", "above_valence_edge_in_hse06_ev": 0.46, "below_conduction_edge_in_hse06_ev": 4.16, "above_valence_edge_in_r2scan_ev": -0.17, "notes_on_hse06": ["Here the spin changes on the atoms beside the Tl, and hardly on the Tl itself."]}, {"charges": "0/−1", "above_valence_edge_in_hse06_ev": 2.5, "below_conduction_edge_in_hse06_ev": 2.13, "above_valence_edge_in_r2scan_ev": 1.59}, {"charges": "−1/−2", "above_valence_edge_in_hse06_ev": 1.5, "below_conduction_edge_in_hse06_ev": 3.12, "above_valence_edge_in_r2scan_ev": 0.8}, {"charges": "0/−2", "above_valence_edge_in_hse06_ev": 2.0, "below_conduction_edge_in_hse06_ev": 2.62, "above_valence_edge_in_r2scan_ev": 1.19}], "vertical_levels": [{"from_charge": "+1", "to_charge": "0", "above_valence_edge_in_hse06_ev": 1.93, "below_conduction_edge_in_hse06_ev": 2.69}, {"from_charge": "0", "to_charge": "−1", "above_valence_edge_in_hse06_ev": 4.05, "below_conduction_edge_in_hse06_ev": 0.57}, {"from_charge": "−1", "to_charge": "0", "above_valence_edge_in_hse06_ev": 0.75, "below_conduction_edge_in_hse06_ev": 3.87}, {"from_charge": "−1", "to_charge": "−2", "above_valence_edge_in_hse06_ev": 2.88, "below_conduction_edge_in_hse06_ev": 1.75}, {"from_charge": "−2", "to_charge": "−1", "above_valence_edge_in_hse06_ev": 0.21, "below_conduction_edge_in_hse06_ev": 4.41}], "u_by_charge_in_hse06_ev": {"−1": -0.99}, "gained_by_the_glass_itself_in_hse06_ev": 0.9, "gained_by_the_glass_itself_in_r2scan_ev": 0.75, "states_in_hse06": [{"charge": "+1", "unpaired_electrons": 1, "carriers": "on or beside the defect", "lowest_of_the_charges_tried_at_fermi_levels": "below 0.46 eV", "formation_energy_in_r2scan_ev": 7.11, "correction_included_in_hse06_ev": 0.06, "bonds_of_the_added_Tl": "O at 2.03, O at 2.06, O at 2.17, O at 2.46 Å", "atoms_with_most_spin": [{"atom": "O90", "spin": 0.6, "from_the_added_atom_angstrom": 2.5, "bonds": "La at 2.44, Tl at 2.46, La at 2.48, La at 2.63, La at 3.03 Å"}, {"atom": "O87", "spin": 0.34, "from_the_added_atom_angstrom": 4.5, "bonds": "La at 2.54, La at 2.58, La at 2.61, La at 2.65, La at 2.65 Å"}], "other_minima": [{"uncorrected_energy_over_this_in_hse06_ev": -0.15, "unpaired_electrons": 1, "carriers": "some trapped elsewhere in the film"}], "unpaired_electrons_tried_in_either_method": [1], "starts": {"HSE06": 3, "r²SCAN": 23}, "largest_force_ev_per_angstrom": 0.026, "relaxed_positions_of_atoms_that_moved_over_0.15_angstrom": {"La1": [5.21, 6.71, 0.06], "La2": [3.32, 5.55, 4.09], "La3": [11.36, 1.03, 9.75], "La4": [10.6, 8.9, 2.83], "La5": [2.46, 3.52, 7.06], "La6": [8.64, 4.18, 11.03], "La7": [2.44, 0.34, 11.7], "La8": [8.6, 5.8, 1.98], "La9": [11.14, 0.54, 4.49], "La10": [10.49, 10.53, 10.23], "La11": [7.73, 9.05, 0.15], "La12": [10.13, 4.06, 7.75], "La13": [6.14, 4.84, 7.39], "La14": [5.46, 11.33, 13.88], "La15": [7.92, 0.72, 11.32], "La17": [10.37, 2.72, 1.03], "La18": [7.61, 11.36, 4.54], "La19": [4.54, 0.02, 8.35], "La20": [2.71, -0.27, 5.18], "La21": [10.75, 10.65, 6.43], "La22": [5.24, 2.32, 4.85], "La23": [8.68, 7.08, 9.04], "La24": [2.27, 2.45, 2.49], "La25": [1.97, 9.07, 4.25], "La26": [8.73, 12.29, 1.22], "La27": [4.67, 2.94, 10.72], "La28": [0.49, 6.83, 7.32], "La29": [11.36, 7.37, 11.69], "La30": [8.45, 7.81, 5.64], "La31": [0.51, 4.08, 10.21], "La32": [7.44, 10.32, 8.44], "La33": [8.55, 2.85, 4.29], "La34": [11.35, 5.35, 4.48], "La35": [4.82, 8.73, 6.72], "La36": [3.32, 6.26, 9.72], "La37": [1.73, 6.6, 1.03], "La38": [12.3, 11.21, 0.7], "La39": [7.97, 1.2, 7.83], "La40": [1.86, 9.98, 8.23], "La41": [5.32, 8.71, 3.01], "O42": [1.53, 4.75, 2.56], "O43": [9.61, 1.38, 2.85], "O44": [6.95, 0.76, 4.05], "O45": [3.74, 7.1, 1.98], "O46": [3.9, 0.88, 3.46], "O47": [0.7, 7.5, 3.17], "O48": [9.37, 9.74, 4.68], "O49": [9.86, 10.36, -0.07], "O50": [1.47, 5.17, 5.61], "O51": [6.47, 0.57, 0.86], "O52": [1.44, 5.98, 11.18], "O53": [3.04, 7.96, 8.08], "O54": [6.3, 1.34, 9.58], "O55": [10.34, 3.41, 5.63], "O56": [3.76, 10.54, 3.21], "O57": [0.72, 0.99, 1.31], "O58": [7.17, 2.93, 6.4], "O59": [11.75, 8.57, 9.66], "O61": [9.15, 9.11, 7.49], "O62": [3.42, 10.82, 6.57], "O64": [1.33, 1.46, 4.44], "O65": [9.51, 7.83, 1.14], "O66": [3.87, 1.37, 6.52], "O67": [8.12, 3.06, 0.3], "O68": [10.08, 4.2, 2.86], "O69": [8.03, 4.82, 8.74], "O70": [11.85, 11.58, 8.24], "O71": [6.52, 9.22, 5.07], "O72": [3.6, 2.31, 0.34], "O73": [3.68, 10.94, 12.19], "O74": [0.78, 8.92, 6.24], "O75": [3.83, 4.96, 11.74], "O76": [0.55, 8.8, 0.52], "O77": [9.55, 12.65, 5.56], "O78": [3.9, 7.8, 4.86], "O79": [7.09, 4.1, 3.09], "O80": [5.1, 10.49, 9.05], "O81": [4.24, 3.63, 3.1], "O83": [8.37, 9.24, 10.3], "O84": [0.74, 11.14, 4.3], "O85": [10.17, 6.28, 6.83], "O86": [9.45, 0.56, -0.22], "O87": [6.97, 10.58, 2.09], "O88": [8.05, 6.46, 11.29], "O89": [8.92, 11.97, 8.88], "O90": [5.42, 9.69, 0.57], "O91": [-1.67, 4.93, -0.59], "O92": [4.44, 4.35, 8.82], "O93": [6.71, 7.23, 7.4], "O94": [0.72, 11.66, -2.08], "O95": [10.7, 11.36, 2.39], "O96": [9.38, 2.26, 9.55], "O97": [12.37, 1.98, 11.6], "O98": [3.25, 1.28, 9.75], "O99": [1.71, 5.17, 8.46], "O100": [10.64, 5.68, 9.67], "O101": [6.64, -0.69, 7.33], "O102": [4.98, 7.6, 10.79], "O103": [4.37, 4.36, 5.85], "O104": [12.09, 2.86, 8.6], "Tl105": [4.15, 10.23, -1.46]}}, {"charge": "0", "unpaired_electrons": 0, "lowest_of_the_charges_tried_at_fermi_levels": "above 0.46 eV and below 2.00 eV", "formation_energy_in_r2scan_ev": 6.94, "bonds_of_the_added_Tl": "O at 2.07, O at 2.12, O at 2.21, O at 2.23 Å", "unpaired_electrons_tried_in_either_method": [0], "starts": {"HSE06": 2, "r²SCAN": 24}, "largest_force_ev_per_angstrom": 0.041, "relaxed_positions_of_atoms_that_moved_over_0.15_angstrom": {"La1": [5.19, 6.76, -0.01], "La2": [3.33, 5.52, 4.06], "La3": [11.33, 0.99, 9.75], "La4": [10.6, 8.89, 2.84], "La5": [2.44, 3.48, 7.03], "La6": [8.61, 4.16, 11.04], "La7": [2.46, 0.28, 11.69], "La8": [8.59, 5.79, 1.97], "La9": [11.17, 0.52, 4.53], "La10": [10.51, 10.5, 10.25], "La11": [7.67, 9.1, 0.22], "La12": [10.08, 4.03, 7.73], "La13": [6.11, 4.82, 7.4], "La14": [5.51, 11.17, 13.82], "La15": [7.94, 0.68, 11.33], "La17": [10.39, 2.7, 1.02], "La18": [7.64, 11.31, 4.51], "La19": [4.54, -0.03, 8.35], "La20": [2.77, -0.32, 5.15], "La21": [10.76, 10.64, 6.45], "La22": [5.26, 2.29, 4.84], "La23": [8.62, 7.07, 9.09], "La24": [2.31, 2.39, 2.47], "La25": [1.97, 9.03, 4.27], "La26": [8.8, 12.26, 1.24], "La27": [4.66, 2.92, 10.72], "La28": [0.46, 6.8, 7.32], "La29": [11.3, 7.31, 11.7], "La30": [8.46, 7.78, 5.65], "La31": [0.47, 4.04, 10.18], "La32": [7.46, 10.31, 8.45], "La33": [8.56, 2.85, 4.29], "La34": [11.36, 5.32, 4.47], "La35": [4.83, 8.68, 6.72], "La36": [3.27, 6.21, 9.69], "La37": [1.72, 6.55, 1.01], "La38": [12.38, 11.14, 0.7], "La39": [7.97, 1.16, 7.82], "La40": [1.88, 9.93, 8.24], "La41": [5.32, 8.68, 3.0], "O42": [1.54, 4.7, 2.54], "O43": [9.66, 1.37, 2.87], "O44": [7.04, 0.84, 4.2], "O45": [3.73, 7.06, 1.96], "O46": [3.98, 0.8, 3.41], "O47": [0.7, 7.47, 3.17], "O48": [9.41, 9.71, 4.71], "O49": [9.89, 10.36, -0.05], "O50": [1.48, 5.15, 5.58], "O51": [6.5, 0.52, 0.87], "O52": [1.39, 5.93, 11.17], "O53": [3.0, 7.9, 8.01], "O54": [6.3, 1.31, 9.59], "O55": [10.38, 3.37, 5.62], "O56": [3.77, 10.48, 3.17], "O57": [0.75, 0.99, 1.28], "O58": [7.22, 2.97, 6.43], "O59": [11.77, 8.53, 9.67], "O61": [9.16, 9.07, 7.52], "O62": [3.44, 10.77, 6.56], "O64": [1.39, 1.43, 4.44], "O65": [9.49, 7.83, 1.16], "O66": [3.9, 1.32, 6.51], "O67": [8.12, 3.03, 0.29], "O68": [10.09, 4.19, 2.84], "O69": [7.99, 4.82, 8.78], "O70": [11.88, 11.54, 8.27], "O71": [6.52, 9.18, 5.06], "O72": [3.61, 2.3, 0.32], "O73": [3.67, 10.87, 12.15], "O74": [0.77, 8.88, 6.24], "O75": [3.82, 4.95, 11.72], "O76": [0.54, 8.74, 0.51], "O77": [9.62, 12.64, 5.61], "O78": [3.92, 7.77, 4.83], "O79": [7.09, 4.08, 3.08], "O80": [5.12, 10.43, 9.05], "O81": [4.26, 3.59, 3.09], "O83": [8.36, 9.25, 10.33], "O84": [0.78, 11.12, 4.34], "O85": [10.16, 6.23, 6.79], "O86": [9.48, 0.56, -0.25], "O87": [7.18, 10.67, 2.21], "O88": [8.08, 6.46, 11.32], "O89": [8.96, 11.96, 8.87], "O90": [5.34, 9.56, 0.42], "O91": [-1.69, 4.93, -0.6], "O92": [4.38, 4.29, 8.79], "O93": [6.72, 7.19, 7.37], "O94": [0.71, 11.61, -2.07], "O95": [10.8, 11.34, 2.41], "O96": [9.35, 2.25, 9.55], "O97": [12.37, 1.96, 11.58], "O98": [3.26, 1.23, 9.75], "O99": [1.66, 5.11, 8.42], "O100": [10.6, 5.65, 9.64], "O101": [6.65, -0.72, 7.36], "O102": [5.03, 7.46, 10.53], "O103": [4.37, 4.32, 5.84], "O104": [12.05, 2.81, 8.57], "Tl105": [4.25, 10.1, -1.45]}}, {"charge": "−1", "unpaired_electrons": 1, "carriers": "on or beside the defect", "formation_energy_in_r2scan_ev": 8.53, "correction_included_in_hse06_ev": 0.03, "bonds_of_the_added_Tl": "O at 2.28, O at 2.36, O at 2.37, O at 2.47 Å", "atoms_with_most_spin": [{"atom": "Tl105", "spin": 0.35}, {"atom": "O73", "spin": 0.19, "from_the_added_atom_angstrom": 2.4, "bonds": "Tl at 2.36, La at 2.38, La at 2.50, La at 2.56 Å"}, {"atom": "O102", "spin": 0.17, "from_the_added_atom_angstrom": 2.5, "bonds": "La at 2.42, La at 2.46, Tl at 2.47, La at 2.48 Å"}, {"atom": "O80", "spin": 0.11, "from_the_added_atom_angstrom": 2.4, "bonds": "La at 2.36, Tl at 2.37, La at 2.54, La at 2.77 Å"}], "unpaired_electrons_tried_in_either_method": [1], "starts": {"HSE06": 1, "r²SCAN": 23}, "largest_force_ev_per_angstrom": 0.022, "relaxed_positions_of_atoms_that_moved_over_0.15_angstrom": {"La1": [5.25, 6.73, -0.01], "La2": [3.33, 5.5, 4.05], "La3": [11.3, 1.0, 9.71], "La4": [10.61, 8.88, 2.88], "La5": [2.42, 3.47, 7.01], "La6": [8.72, 4.18, 11.06], "La7": [2.43, 0.27, 11.69], "La8": [8.6, 5.8, 2.0], "La9": [11.14, 0.5, 4.58], "La10": [10.51, 10.49, 10.33], "La11": [7.67, 9.15, 0.33], "La12": [10.03, 4.13, 7.78], "La13": [6.05, 4.75, 7.37], "La14": [5.43, 11.13, 13.73], "La15": [7.98, 0.73, 11.36], "La17": [10.45, 2.71, 1.06], "La18": [7.63, 11.27, 4.53], "La19": [4.52, -0.06, 8.32], "La20": [2.75, -0.35, 5.13], "La21": [10.72, 10.62, 6.55], "La22": [5.27, 2.23, 4.81], "La23": [7.85, 7.18, 9.31], "La24": [2.3, 2.39, 2.46], "La25": [1.92, 9.01, 4.36], "La26": [8.78, 12.3, 1.28], "La27": [4.69, 2.89, 10.71], "La28": [0.39, 6.79, 7.43], "La29": [11.25, 7.24, 11.7], "La31": [0.57, 4.04, 10.18], "La32": [7.44, 10.47, 8.55], "La33": [8.58, 2.87, 4.3], "La34": [11.36, 5.33, 4.52], "La35": [4.83, 8.71, 6.71], "La36": [3.37, 6.22, 9.66], "La37": [1.73, 6.57, 1.01], "La38": [12.39, 11.1, 0.73], "La39": [7.98, 1.17, 7.81], "La40": [1.88, 9.91, 8.3], "La41": [5.27, 8.66, 3.0], "O42": [1.55, 4.7, 2.52], "O43": [9.67, 1.39, 2.89], "O44": [7.1, 0.82, 4.22], "O45": [3.75, 7.01, 1.95], "O46": [3.99, 0.76, 3.39], "O47": [0.71, 7.46, 3.2], "O48": [9.41, 9.69, 4.77], "O49": [9.86, 10.35, 0.0], "O50": [1.51, 5.11, 5.56], "O51": [6.48, 0.57, 0.89], "O52": [1.44, 5.99, 11.14], "O53": [3.02, 7.89, 8.02], "O54": [6.31, 1.21, 9.6], "O55": [10.36, 3.37, 5.68], "O56": [3.69, 10.45, 3.14], "O57": [0.71, 1.1, 1.25], "O58": [7.22, 2.96, 6.44], "O59": [11.81, 8.55, 9.74], "O61": [8.97, 9.07, 7.61], "O62": [3.38, 10.75, 6.5], "O63": [6.48, 3.82, 12.03], "O64": [1.38, 1.39, 4.41], "O65": [9.5, 7.84, 1.22], "O66": [3.9, 1.27, 6.47], "O67": [8.18, 3.07, 0.31], "O68": [10.09, 4.2, 2.87], "O69": [7.91, 4.88, 8.85], "O70": [11.91, 11.54, 8.3], "O71": [6.51, 9.18, 5.04], "O72": [3.6, 2.32, 0.3], "O73": [3.59, 10.94, 12.24], "O74": [0.71, 8.87, 6.32], "O75": [3.85, 4.97, 11.69], "O76": [0.53, 8.72, 0.56], "O77": [9.63, 12.62, 5.67], "O78": [3.88, 7.76, 4.82], "O79": [7.09, 4.08, 3.08], "O80": [5.11, 10.37, 8.91], "O81": [4.27, 3.56, 3.07], "O83": [8.25, 9.35, 10.47], "O84": [0.73, 11.1, 4.4], "O85": [10.27, 6.21, 6.68], "O86": [9.46, 0.55, -0.19], "O87": [7.12, 10.65, 2.21], "O88": [8.16, 6.43, 11.48], "O89": [9.06, 12.04, 8.88], "O90": [5.27, 9.45, 0.35], "O91": [-1.59, 4.99, -0.57], "O92": [4.33, 4.2, 8.77], "O93": [6.58, 7.07, 7.2], "O94": [0.67, 11.61, -2.02], "O95": [10.78, 11.35, 2.44], "O96": [9.32, 2.29, 9.56], "O97": [12.34, 1.93, 11.54], "O98": [3.27, 1.2, 9.74], "O99": [1.74, 5.14, 8.42], "O100": [10.71, 5.57, 9.66], "O101": [6.65, -0.7, 7.33], "O102": [5.59, 7.13, 10.19], "O103": [4.36, 4.26, 5.8], "O104": [12.04, 2.84, 8.57], "Tl105": [4.04, 9.88, -1.53]}}, {"charge": "−2", "unpaired_electrons": 0, "carriers": "on or beside the defect", "lowest_of_the_charges_tried_at_fermi_levels": "above 2.00 eV", "formation_energy_in_r2scan_ev": 9.33, "correction_included_in_hse06_ev": 0.25, "bonds_of_the_added_Tl": "O at 2.30, O at 2.31, La at 3.34, La at 3.80 Å", "unpaired_electrons_tried_in_either_method": [0, 2], "starts": {"HSE06": 1, "r²SCAN": 32}, "largest_force_ev_per_angstrom": 0.014, "relaxed_positions_of_atoms_that_moved_over_0.15_angstrom": {"La1": [5.25, 6.68, -0.08], "La2": [3.32, 5.51, 4.06], "La3": [11.34, 1.0, 9.77], "La4": [10.61, 8.9, 2.91], "La5": [2.44, 3.47, 7.02], "La6": [8.75, 4.19, 11.06], "La7": [2.43, 0.26, 11.73], "La8": [8.6, 5.84, 1.99], "La9": [11.1, 0.56, 4.6], "La10": [10.48, 10.49, 10.31], "La11": [7.64, 9.16, 0.33], "La12": [10.09, 4.13, 7.79], "La13": [6.04, 4.74, 7.44], "La14": [5.41, 11.14, 13.74], "La15": [7.99, 0.77, 11.35], "La17": [10.46, 2.74, 1.08], "La18": [7.63, 11.27, 4.52], "La19": [4.51, -0.11, 8.28], "La20": [2.72, -0.34, 5.1], "La21": [10.7, 10.64, 6.56], "La22": [5.26, 2.24, 4.82], "La23": [7.85, 7.13, 9.31], "La24": [2.3, 2.4, 2.47], "La25": [1.92, 9.05, 4.39], "La26": [8.71, 12.36, 1.3], "La27": [4.67, 2.84, 10.7], "La28": [0.42, 6.81, 7.44], "La29": [11.25, 7.27, 11.71], "La31": [0.62, 4.07, 10.21], "La32": [7.39, 10.47, 8.57], "La33": [8.55, 2.91, 4.31], "La34": [11.37, 5.35, 4.53], "La35": [4.83, 8.7, 6.71], "La36": [3.41, 6.22, 9.64], "La37": [1.72, 6.59, 1.01], "La38": [12.25, 11.19, 0.76], "La39": [7.99, 1.19, 7.82], "La40": [1.9, 9.92, 8.31], "La41": [5.25, 8.65, 2.96], "O42": [1.54, 4.71, 2.52], "O43": [9.65, 1.44, 2.9], "O44": [7.1, 0.84, 4.15], "O45": [3.75, 6.99, 1.92], "O46": [3.98, 0.78, 3.39], "O47": [0.71, 7.46, 3.22], "O48": [9.4, 9.7, 4.79], "O49": [9.84, 10.39, -0.01], "O50": [1.51, 5.11, 5.56], "O51": [6.46, 0.6, 0.87], "O52": [1.44, 6.05, 11.15], "O54": [6.32, 1.19, 9.6], "O55": [10.35, 3.34, 5.68], "O56": [3.69, 10.46, 3.13], "O57": [0.65, 1.13, 1.28], "O58": [7.16, 2.94, 6.43], "O59": [11.8, 8.57, 9.74], "O61": [8.92, 9.1, 7.6], "O62": [3.28, 10.72, 6.39], "O63": [6.48, 3.78, 11.99], "O64": [1.36, 1.43, 4.41], "O65": [9.5, 7.89, 1.23], "O66": [3.87, 1.28, 6.45], "O67": [8.2, 3.1, 0.33], "O68": [10.09, 4.23, 2.89], "O69": [8.0, 4.82, 8.8], "O70": [11.92, 11.54, 8.31], "O71": [6.5, 9.2, 5.01], "O72": [3.6, 2.32, 0.31], "O73": [3.49, 11.01, 12.4], "O74": [0.67, 8.89, 6.32], "O75": [3.82, 4.92, 11.68], "O76": [0.52, 8.8, 0.59], "O77": [9.62, 12.65, 5.68], "O78": [3.86, 7.77, 4.78], "O79": [7.09, 4.12, 3.06], "O80": [5.09, 10.35, 8.59], "O81": [4.26, 3.57, 3.08], "O83": [8.23, 9.33, 10.47], "O84": [0.68, 11.13, 4.37], "O85": [10.29, 6.21, 6.69], "O86": [9.47, 0.57, -0.19], "O87": [7.12, 10.67, 2.2], "O88": [8.21, 6.43, 11.49], "O89": [9.05, 12.04, 8.89], "O90": [5.22, 9.44, 0.42], "O91": [-1.56, 5.02, -0.55], "O92": [4.26, 4.08, 8.73], "O93": [6.59, 7.03, 7.14], "O94": [0.65, 11.65, -2.02], "O95": [10.67, 11.4, 2.48], "O96": [9.36, 2.28, 9.6], "O97": [12.38, 1.97, 11.58], "O99": [1.74, 5.15, 8.43], "O100": [10.74, 5.57, 9.69], "O101": [6.67, -0.65, 7.29], "O102": [5.72, 6.69, 10.02], "O103": [4.37, 4.28, 5.82], "O104": [12.08, 2.83, 8.61], "Tl105": [3.5, 9.68, -1.1]}}]}